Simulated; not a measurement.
{"formula": "MgCoIrSn", "space_group": "F-43m", "property": "Mössbauer parameters", "of": {"nucleus": "193Ir"}, "method": {"name": "r²SCAN", "program": "dft", "known_error": "These runs use the DFT code's usual PAW data, as the ground state did."}, "notes": ["The hyperfine field rests on the calculated magnetic order, leaves out its orbital and dipolar parts, which can be as large, and isn't given as a value. It has hardly been tested at this nucleus, and may be several times off.", "Spin–orbit coupling is left out, which can move the gradients at and beside Ir and Sn. In our tests it moved some heavy elements' by next to nothing, and Bi's in Bi₂Se₃ by over half.", "The gradients are those of the magnetic state, whose order, uneven filling of the orbitals or slight distortion can give a site a gradient or an asymmetry that the structure's symmetry forbids.", "The remaining notes are on the crystal's structure and ground state.", "r²SCAN puts the magnetic metals Cr, Fe and Co too low in energy beside many of their compounds, so one that has been made can seem unstable, most of all where that element is among its competing phases.", "r²SCAN can give a metal moments that are too large, or that the real one lacks, and can choose the wrong order."], "caution": "The crystal's structure or ground state is in some doubt; see the notes after the results.", "structure": {"cell": {"a": 6.252}, "sites": [["Mg", "4a", 0, 0, 0], ["Co", "4c", 0.25, 0.25, 0.25], ["Ir", "4d", 0.75, 0.75, 0.75], ["Sn", "4b", 0.5, 0.5, 0.5]], "relaxed_in": "r²SCAN", "starting_structure": "a calculated one from the Open Quantum Materials Database"}, "values": {"sites": {"Ir": {"isomer_shift_mm_per_s": -0.26, "quadrupole_splitting_mm_per_s": 0.1, "contact_hyperfine_field_T": null}}}, "ground_state": {"method": "r²SCAN", "program": "dft", "energy_above_hull_meV_per_atom": 82, "magnetic_order": "antiferromagnetic"}, "notes_on_the_results": {"notes": ["The parameters are for atoms at rest. Velocities are for the γ ray of 73 keV. The splitting has the sign of eQVzz, for the ground level's tabulated quadrupole moment Q of +751 mb (Stone, IAEA, INDC(NDS)-0833, 2021).", "At Ir, a coarser mesh of k-points changes the quadrupole splitting by 0.06 mm/s.", "So its gradient, in 10²¹ V/m², isn't given as a value: Vzz = +0.64 along ⟨100⟩ and η = 0.", "At Ir the calculation gives a contact hyperfine field of zero.", "By Löwdin's projections in the DFT code, Ir's d orbitals hold 8.48 electrons, and dxy + dx²−y² − (dxz + dyz)/2 − dz² is +0.02, with z along the axis of Vzz. These counts move charge from anions to cations, so they compare only between sites with like neighbours, and to about 0.03 electron. A positive imbalance makes Vzz more positive, but uneven p orbitals, which aren't counted, often outweigh it.", "The isomer shift is against Ir metal, from the density at the nucleus by a straight line that is fitted to the measured shifts of 7 sites. So few sites make the known error itself unsure, and five of them are complex ions, which we calculated in salts of our own choice.", "The structure's symmetry would allow no gradient at Ir, but the magnetic order, or a distortion too slight to be shown, breaks that symmetry.", "The remaining notes are on the crystal's structure and ground state.", "In its magnetic order, a distortion strains the crystal by up to 1.8%, which is averaged out in the structure that is given."]}, "run_times": {"this_property": ["r²SCAN single point with electric field gradients (16 atoms, 800 k-points, spin-polarised): 5.0 min on 16 vCPUs (Intel Xeon).", "r²SCAN single point with electric field gradients on a coarser k-mesh as a check (16 atoms, 392 k-points, spin-polarised): 2.9 min on 4 vCPUs (Intel Xeon).", "r²SCAN single point (16 atoms, 392 k-points, spin-polarised): 48 s on 16 vCPUs (AMD EPYC).", "Together these used 1.7 vCPU-hours."]}}